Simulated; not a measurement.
{"formula": "TiCo2B4", "space_group": "Immm", "property": "surface energy and work function", "of": {"face": "(1 0 1)", "terminations": ["Ti, with B at 0.44 Å beneath it as cut", "B, with Co at 0.48 Å beneath it as cut"]}, "method": {"name": "r²SCAN on a slab", "program": "dft", "known_error": "In our r²SCAN tests, work functions were 0.2 eV too low on average and up to 0.7 (37 faces of 16 crystals), and five elements' mean surface energies within 21% of measurement; compounds' are untested."}, "notes": ["The slab has no spin, so any moment that Co would take up at the face is left out.", "The surface stress is rough: in our test on one face of a metal, it went from 0.8 to 1.9 N/m with the mesh and the thickness.", "The cut breaks 31.0 Ti–B (2.32 to 2.40 Å), 20.7 Co–B (2.18 Å), 10.3 B–B (1.77 Å), 10.3 Co–Co (2.66 Å), 10.3 Ti–Co (2.72 Å) and 5.2 Ti–Ti (2.99 Å) bonds per nm², for the two new faces together.", "The slab's two sides differ, so its energy and stress are their means, and any pair of numbers is in the order of the terminations.", "The slab is bare and stoichiometric. A learned potential (PET-OMat) chose its cut and starting positions, from which r²SCAN relaxed it, with its middle held. A reconstruction may have been missed, and no other thickness was tried.", "The remaining notes are on the crystal's structure and ground state.", "r²SCAN puts the magnetic metals Cr, Fe and Co too low in energy beside many of their compounds, so one that has been made can seem unstable, most of all where that element is among its competing phases."], "structure": {"cell": {"a": 2.987, "b": 3.069, "c": 12.247}, "sites": [["Ti", "2a", 0, 0, 0], ["Co", "4j", 0.5, 0, 0.1857], ["B", "4i", 0, 0, 0.4267], ["B", "4j", 0.5, 0, 0.3497]], "relaxed_in": "r²SCAN", "starting_structure": "a calculated one from the Alexandria database", "slab": {"atoms": 28, "thickness_A": 11.6, "surface_cell": {"a": 3.07, "b": 6.49, "gamma": 103.7}}}, "values": {"mean_surface_energy_J_per_m2": 3.59, "work_function_eV": [3.49, 5.2], "mean_tensile_surface_stress_averaged_over_directions_N_per_m": 0.6, "outer_atoms_move_out_from_slab_middle_A": [{"Ti": -0.07}, {"B": -0.35}]}, "ground_state": {"method": "r²SCAN", "program": "dft", "energy_above_hull_meV_per_atom": 60, "magnetic_order": "none"}, "notes_on_the_results": {"notes": ["Another cut of this face gives 3.56 J/m²."]}, "run_times": {"this_property": ["The learned potential PET-OMat, first guess at the structure, which DFT may not use (7 atoms): 8 s on 4 vCPUs (Intel Xeon).", "The learned potential PET-OMat, screening and relaxations of candidate slabs, 4 runs (at most 112 atoms): from 42 s (1 face) to 2.2 min (13 faces) on 16 vCPUs, summing to 4.8 min.", "r²SCAN relaxation in a fixed cell, 5 runs (cell with vacuum): from 48 s (21 atoms, 156 k-points, 5 steps) to 96 s (56 atoms, 39 k-points, 5 steps) on 16 vCPUs (Intel Xeon), summing to 5.6 min.", "r²SCAN single point, 9 runs: from 19 s (14 atoms, 2,090 k-points) to 86 s (28 atoms, 171 k-points, cell with vacuum) on 16 vCPUs (Intel Xeon), summing to 6.7 min.", "r²SCAN single point (7 atoms, 3,762 k-points): 71 s on 4 vCPUs (Intel Xeon 6975P-C).", "Together these used 4.6 vCPU-hours.", "These runs were for 5 cuts of its faces together."]}}